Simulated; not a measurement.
{"formula": "RbHgAsCl6", "space_group": "P312", "property": "effective masses", "method": {"name": "r²SCAN+rVV10 without spin–orbit coupling or phonons, as the bare bands' conductivity masses, averaged over each edge's carriers at 300 K", "program": "The DFT code and BoltzTraP2 26.3.1", "known_error": "We have no test on bands as narrow as its holes', whose masses depend strongly on the functional, and whose real carriers often hop as small polarons, while in our tests the electrons' masses of 12 semiconductors were 8% off HSE06's."}, "notes": ["A carrier's mass is the harmonic mean over directions.", "The distance to the next band is the least at one k-point, among the states within 0.1 eV of the edge.", "A density-of-states mass gives the effective density of states at 300 K, and can lie under the conductivity mass where a band isn't parabolic.", "The remaining notes are on the crystal's structure and ground state.", "The gap of a halide in r²SCAN+rVV10 is typically 25 to 35% too narrow, by our tests."], "structure": {"cell": {"a": 6.731, "c": 7.035}, "sites": [["Rb", "1a", 0, 0, 0], ["Hg", "1d", "1/3", "2/3", 0.5], ["As", "1f", "2/3", "1/3", 0.5], ["Cl", "6l", 0.3811, 0.0184, 0.2898]], "relaxed_in": "r²SCAN+rVV10", "starting_structure": "a calculated one from the Alexandria database"}, "values": {"electron_mass_mₑ": 1.2, "electron_masses_by_direction_mₑ": {"in the ab plane": 1.1, "along c": 1.4}, "electron_density_of_states_mass_mₑ": 1.1, "effective_density_of_conduction_states_at_300_K_per_cm3": 2.8e+19, "conduction_bottom_at": "Γ", "distance_to_the_next_conduction_band_eV": 0.86, "hole_mass_mₑ": 13, "hole_masses_by_direction_mₑ": {"in the ab plane": 29, "along c": 6.2}, "hole_density_of_states_mass_mₑ": 10, "effective_density_of_valence_states_at_300_K_per_cm3": 8.2e+20, "valence_top_at": "A", "distance_to_the_next_valence_band_eV": 0.34}, "ground_state": {"method": "r²SCAN+rVV10", "program": "dft", "energy_above_hull_meV_per_atom": 86, "magnetic_order": "none"}, "run_times": {"this_property": ["r²SCAN+rVV10 single point with band energies, 2 runs (9 atoms, 4×4×4 k-mesh): 15 s (bands at 15 k-points) and 19 s (bands at 34 k-points) on 4 vCPUs (Intel Xeon).", "r²SCAN+rVV10 single point with band energies, 3 runs (9 atoms, 4×4×4 k-mesh): from 8 s (bands at 84 k-points) to 29 s (bands at 320 k-points) on 16 vCPUs (Intel Xeon), summing to 59 s.", "BoltzTraP2, band interpolation and Boltzmann transport (9 atoms, 4 bands, 93 irreducible k-points): 5 s on 4 vCPUs (AMD EPYC).", "Together these used 18 vCPU-minutes."]}}